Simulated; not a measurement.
{"material": "P-3m1 NiTe₂(0001) on Pnma SrNbO₃(010)", "family": "joints between two conductors", "design": {"substrate": "SrNbO3", "film": "NiTe2", "fit": 1}, "method": "One abrupt interface between two stoichiometric slabs in vacuum, at 0 K, with the film strained to the substrate. Indices are on the axes of each space group's standard setting. Each crystal was relaxed beforehand in r²SCAN+rVV10 in VASP. The learned potential PET-MAD ranked its faces and endings, and with D3 chose the arrangement, and but for magnetic metals and some other magnets set the film's thinning and inner displacements and each slab's far face, which DFT holds as they are. r²SCAN+rVV10 in our DFT code (PAW, 480 eV, dipole correction) relaxed up to 6 Å on each side of the interface, and the same atoms of each slab alone, for up to three pairs of endings. The values are those of the pair with the highest work of separation less the cost of its two cuts, which is the potential's less what the bare slabs gain in DFT.", "check_against_measurements": {"summary": "The works were compared with published values for 30 pairs. The 6 pairs of solid elements, whose values rest on estimated surface energies, were 0.27 J/m² off (root mean square), but the 24 of a metal on a carbide, nitride or boride, mostly measured as liquid drops and then raised by 28% (the median by which the solid metals' calculated surface energies exceed their liquids' measured surface tensions), were 1.3 J/m² too high on average, and their differences hardly beat predicting none (1.15 against 1.26 J/m²). The work functions of 41 faces, nearly all of elements, were 0.31 eV off, and 0.11 eV too low on average. Works between other compounds, and the distance, are unchecked. About a fifth of the library was added after this comparison: most of its magnets, ordered alloys and semimetals, every crystal of over 24 atoms, and those with Pr, Nd or a noble gas.", "properties": {"work of separation": {"bar": "missed, with an error in a change of 1.18 J/m², against a bar of 0.45 and 1.44 for predicting no change", "least_change_taken_as_resolved": "1.45 J/m²"}, "contact potential": {"bar": "missed, with an error in a change of 0.41 eV, against a bar of 0.30 and 0.82 for predicting no change", "least_change_taken_as_resolved": "0.45 eV"}}}, "warnings": ["SrNbO₃ is taken to have no magnetic order, and so has no spin here, whether or not r²SCAN would give it a moment.", "Nothing tests how far the two crystals would react in time, or whether this interface could be grown. Other faces, endings or oxygen contents can give very different values."], "substrate": {"formula": "SrNbO3", "space_group": "Pnma", "lattice_lengths_A": [5.676, 8.051, 5.684], "face": "(010)", "cells_in_the_ending": 1, "outer_planes_before_relaxing": "Sr₂O₂, Nb₂O₄ at 2.0 Å", "on_the_relaxed_bare_face": "each element's outermost atom lies at a depth of 0.0 Å for O, 0.1 Å for Sr and 1.9 Å for Nb", "bare_work_function_eV": 2.3}, "film": {"formula": "NiTe2", "space_group": "P-3m1", "lattice_lengths_A": [3.849, 3.849, 5.288], "face": "(0001)", "cells_in_the_ending": 1, "outer_planes_before_relaxing": "Te, Ni at 1.3 Å, Te at 2.6 Å", "on_the_relaxed_bare_face": "each element's outermost atom lies at a depth of 0.0 Å for Te and 1.3 Å for Ni", "note": "The lattice lengths are the unstrained crystal's, and the bare levels the strained film's.", "bare_work_function_eV": 4.72}, "fit": "12 cells of NiTe₂(0001) on 5 of SrNbO₃(010), with [11-20] along [10-1], in 161.3 Å² and 258 atoms; the film is strained by +4.3% and +0.4% in the plane and −3.1% along its normal", "values": {"work_of_separation_J_per_m2": 1.34, "shortest_distance_across_A": 3.23, "contact_potential_eV": 2.43}, "standard_errors": {}, "definitions": {"work_of_separation_J_per_m2": "The energy to part the interface into two relaxed slabs, with the film still strained.", "shortest_distance_across_A": "The shortest distance between an atom of the substrate and one of the film.", "contact_potential_eV": "The film's work function less the substrate's, on the bare faces that join."}, "search": ["the learned potential PET-MAD, with D3's dispersion, relaxed 32 placings of 2 pairs of endings, and has a work of separation of 1.39 J/m² for this one", "SrNbO₃ ends, before relaxing and in one cell of its face, in Sr₂O₂, Nb₂O₄ at 2.0 Å", "NiTe₂ ends, before relaxing and in one cell of its face, in Te, Ni at 1.3 Å, Te at 2.6 Å"], "other_endings": ["in the same DFT with SrNbO₃ ending in Nb₂O₄, Sr₂O₂ at 2.1 Å, which ranks 0.15 J/m² behind: contact potential +2.68 eV and work of separation 1.18 J/m², with a bare work function of 2.04 eV for SrNbO₃ and Te–Nb nearest across (its joined cell's furthest atom, of O, moved 0.64 Å)"], "bonding": "shortest distance across 3.23 Å (Te–Sr, the film's atom first); contacts within 1.17 times their covalent radii and 0.7 Å of both atoms' shortest: Te–Sr 14.3 per nm² at 3.23–3.76 Å", "structure": {"cell_A": [[5.676, 5.684, 0.0], [-17.028, 11.368, 0.0], [0.0, 0.0, 40.32]], "symbols": "O O Nb Nb O O Sr Sr O O O O Nb Nb O O Sr Sr O O O O Nb Nb O O Sr Sr O O O O Nb Nb O O Sr Sr O O O O Nb Nb O O Sr Sr O O O O Nb Nb O O Sr Sr O O O O Nb Nb O O Sr Sr O O O O Nb Nb O O Sr Sr O O O O Nb Nb O O Sr Sr O O O O Nb Nb O O Sr Sr O O O O Nb Nb O O Sr Sr O O O O Nb Nb O O Sr Sr O O O O Nb Nb O O Sr Sr O O O O Nb Nb O O Sr Sr O O O O Nb Nb O O Sr Sr O O Te Ni Te Te Ni Te Te Ni Te Te Ni Te Te Ni Te Te Ni Te Te Ni Te Te Ni Te Te Ni Te Te Ni Te Te Ni Te Te Ni Te Te Ni Te Te Ni Te Te Ni Te Te Ni Te Te Ni Te Te Ni Te Te Ni Te Te Ni Te Te Ni Te Te Ni Te Te Ni Te Te Ni Te Te Ni Te Te Ni Te Te Ni Te Te Ni Te Te Ni Te Te Ni Te Te Ni Te Te Ni Te Te Ni Te Te Ni Te Te Ni Te Te Ni Te", "substrate_atoms": 150, "positions_from_the_learned_potential_A": [[-7.12, 12.79, 7.23], [-9.96, 12.8, 7.23], [-8.54, 14.2, 7.3], [-11.38, 11.39, 7.3], [-9.95, 15.64, 7.34], [-12.79, 9.95, 7.33], [-11.39, 8.54, 9.12], [-14.23, 11.36, 9.12], [-8.52, 14.09, 9.24], [-11.35, 11.48, 9.24], [-12.93, 10.1, 11.14], [-10.09, 15.48, 11.15], [-11.35, 11.36, 11.25], [-8.52, 14.22, 11.25], [-9.78, 12.64, 11.36], [-6.95, 12.94, 11.36], [-11.3, 14.23, 13.26], [-8.5, 11.32, 13.29], [-8.5, 14.49, 13.24], [-11.42, 11.07, 13.24], [-7.05, 12.83, 14.95], [-9.95, 12.78, 14.78], [-8.54, 14.17, 15.28], [-11.34, 11.38, 15.29], [-9.96, 15.59, 15.45], [-12.77, 9.91, 15.59], [-11.97, 8.07, 17.62], [-13.72, 11.93, 17.55], [-8.67, 13.58, 17.08], [-11.27, 11.9, 17.1], [-1.44, 7.11, 7.23], [-4.28, 7.11, 7.23], [-2.87, 8.52, 7.3], [-5.7, 5.71, 7.3], [-4.28, 9.96, 7.34], [-1.44, 9.95, 7.33], [-0.04, 8.54, 9.12], [-2.88, 11.36, 9.12], [-2.84, 8.41, 9.24], [-5.68, 5.8, 9.24], [-1.58, 10.1, 11.14], [-4.42, 9.79, 11.15], [-5.68, 5.68, 11.25], [-2.84, 8.53, 11.25], [-4.11, 6.95, 11.36], [-1.27, 7.26, 11.36], [-5.61, 8.57, 13.3], [-2.8, 5.68, 13.25], [-2.78, 8.83, 13.23], [-5.66, 5.44, 13.25], [-1.4, 7.11, 14.94], [-4.17, 7.12, 14.84], [-2.78, 8.55, 15.29], [-5.61, 5.75, 15.3], [-4.28, 9.92, 15.41], [-1.33, 9.98, 15.53], [0.07, 8.39, 17.34], [-7.8, 6.2, 17.82], [-2.78, 8.16, 17.12], [-5.46, 6.35, 17.1], [-7.12, 7.11, 7.23], [-9.96, 7.11, 7.23], [-8.54, 8.52, 7.3], [-5.7, 11.39, 7.3], [-9.95, 9.96, 7.34], [-7.12, 9.95, 7.33], [-5.72, 8.54, 9.12], [-8.55, 11.36, 9.12], [-8.52, 8.41, 9.24], [-5.68, 11.48, 9.24], [-7.25, 10.1, 11.14], [-10.09, 9.79, 11.15], [-5.68, 11.36, 11.25], [-8.52, 8.53, 11.25], [-9.78, 6.95, 11.36], [-6.95, 7.26, 11.36], [-11.31, 8.49, 13.29], [-8.48, 5.73, 13.27], [-8.66, 8.63, 13.23], [-5.53, 11.27, 13.23], [-7.1, 7.07, 14.95], [-9.93, 7.12, 15.32], [-8.46, 8.53, 15.31], [-5.69, 11.36, 15.29], [-9.87, 10.0, 15.42], [-7.07, 9.93, 14.94], [-5.27, 8.91, 17.63], [-8.84, 11.05, 17.58], [-8.03, 8.56, 17.14], [-6.16, 11.34, 17.13], [-12.8, 12.79, 7.23], [1.39, 1.43, 7.23], [2.81, 2.83, 7.3], [-0.03, 0.02, 7.3], [1.4, 4.27, 7.34], [4.23, 4.27, 7.33], [-11.39, 14.22, 9.12], [2.8, 5.68, 9.12], [-14.19, 14.09, 9.24], [-0.0, 0.11, 9.24], [4.1, 4.42, 11.14], [1.26, 4.11, 11.15], [-11.35, 17.05, 11.25], [2.84, 2.85, 11.25], [-15.46, 12.64, 11.36], [-12.62, 12.94, 11.36], [0.04, 2.8, 13.25], [-14.14, 11.38, 13.23], [2.66, 2.93, 13.25], [-16.82, 11.3, 13.24], [-12.84, 12.71, 14.95], [1.43, 1.46, 15.48], [-14.12, 14.24, 15.29], [-11.35, 17.04, 15.27], [1.49, 4.31, 15.47], [-12.74, 15.64, 14.88], [-11.04, 14.57, 17.62], [2.65, 5.39, 17.61], [-13.55, 14.33, 17.1], [5.18, 5.7, 17.1], [-1.44, 1.43, 7.23], [1.39, 7.11, 7.23], [-2.87, 2.83, 7.3], [-0.03, 5.71, 7.3], [-4.28, 4.27, 7.34], [-1.44, 4.27, 7.33], [-0.04, 2.86, 9.12], [-2.88, 5.68, 9.12], [-2.84, 2.73, 9.24], [-0.0, 5.8, 9.24], [-1.58, 4.42, 11.14], [-4.42, 4.11, 11.15], [-0.0, 5.68, 11.25], [-2.84, 2.85, 11.25], [1.57, 6.95, 11.36], [-1.27, 1.57, 11.36], [0.02, 8.54, 13.24], [2.83, 5.66, 13.28], [-2.89, 3.08, 13.25], [-0.03, 5.39, 13.24], [-1.38, 1.46, 14.91], [1.35, 7.1, 14.92], [-2.86, 2.78, 15.28], [-0.01, 5.66, 15.29], [-4.22, 4.28, 15.54], [-1.42, 4.19, 15.47], [-0.4, 2.49, 17.41], [-2.83, 5.73, 17.42], [-2.93, 2.23, 17.1], [-0.16, 5.99, 17.14], [-4.4, 8.7, 33.09], [-2.22, 9.35, 31.82], [-3.81, 10.94, 30.58], [-4.49, 8.78, 27.92], [-2.29, 9.42, 26.66], [-3.87, 11.01, 25.4], [-4.55, 8.85, 22.93], [-2.37, 9.49, 21.54], [-4.04, 10.99, 20.24], [-7.24, 5.86, 33.09], [-5.05, 6.51, 31.82], [-6.65, 8.1, 30.58], [-7.32, 5.94, 27.92], [-5.12, 6.58, 26.66], [-6.71, 8.17, 25.4], [-7.42, 5.97, 22.86], [-5.2, 6.62, 21.61], [-6.81, 8.19, 20.42], [-8.19, 9.65, 33.09], [-6.0, 10.3, 31.82], [-7.59, 11.89, 30.58], [-8.27, 9.73, 27.92], [-6.07, 10.37, 26.66], [-7.66, 11.96, 25.4], [-8.35, 9.81, 22.93], [-6.15, 10.41, 21.63], [-7.66, 12.06, 20.4], [-9.13, 13.44, 33.09], [-6.95, 14.09, 31.82], [-14.21, 10.0, 30.58], [-9.22, 13.52, 27.92], [-12.69, 8.48, 26.66], [-14.28, 10.06, 25.4], [-9.29, 13.61, 22.87], [-12.72, 8.57, 21.54], [-14.35, 10.03, 20.11], [-5.35, 12.49, 33.09], [-8.84, 7.46, 31.82], [-10.43, 9.05, 30.58], [-5.43, 12.57, 27.92], [-8.91, 7.53, 26.66], [-10.49, 9.12, 25.4], [-5.48, 12.67, 22.88], [-9.0, 7.56, 21.56], [-10.44, 9.24, 20.22], [-11.97, 10.59, 33.09], [-9.78, 11.24, 31.82], [-11.38, 12.84, 30.58], [-12.05, 10.68, 27.92], [-9.85, 11.32, 26.66], [-11.44, 12.9, 25.4], [-12.16, 10.72, 22.83], [-9.91, 11.4, 21.59], [-11.54, 12.92, 20.35], [-12.92, 14.38, 33.09], [-10.73, 15.03, 31.82], [4.71, 5.26, 30.58], [-13.0, 14.47, 27.92], [-10.8, 15.11, 26.66], [4.64, 5.33, 25.4], [-13.13, 14.51, 22.78], [-10.89, 15.14, 21.54], [4.57, 5.38, 20.28], [-15.76, 11.54, 33.09], [-13.57, 12.19, 31.82], [1.87, 2.42, 30.58], [-15.84, 11.63, 27.92], [-13.64, 12.26, 26.66], [1.8, 2.48, 25.4], [-15.9, 11.69, 22.75], [-13.75, 12.3, 21.46], [1.69, 2.56, 20.03], [0.33, 3.96, 33.09], [2.51, 4.61, 31.82], [0.92, 6.21, 30.58], [0.24, 4.05, 27.92], [2.44, 4.69, 26.66], [0.86, 6.27, 25.4], [0.2, 4.1, 22.75], [2.38, 4.77, 21.49], [0.81, 6.43, 20.27], [-0.62, 7.75, 33.09], [1.57, 8.4, 31.82], [-5.7, 4.31, 30.58], [-0.7, 7.84, 27.92], [-4.18, 2.79, 26.66], [-5.76, 4.38, 25.4], [-0.75, 7.92, 22.82], [-4.23, 2.89, 21.5], [-5.89, 4.46, 20.18], [3.16, 6.8, 33.09], [-0.32, 1.77, 31.82], [-1.92, 3.37, 30.58], [3.08, 6.89, 27.92], [-0.39, 1.84, 26.66], [-1.98, 3.43, 25.4], [3.06, 7.0, 22.76], [-0.45, 1.94, 21.42], [-2.06, 3.64, 20.14], [-3.46, 4.91, 33.09], [-1.27, 5.56, 31.82], [-2.86, 7.15, 30.58], [-3.54, 4.99, 27.92], [-1.34, 5.63, 26.66], [-2.93, 7.22, 25.4], [-3.59, 5.04, 22.83], [-1.39, 5.72, 21.52], [-3.07, 7.3, 20.35]], "relaxed_positions_A": [[-7.12, 12.79, 7.23], [-9.96, 12.8, 7.23], [-8.54, 14.2, 7.3], [-11.38, 11.39, 7.3], [-9.95, 15.64, 7.34], [-12.79, 9.95, 7.33], [-11.39, 8.54, 9.12], [-14.23, 11.36, 9.12], [-8.52, 14.09, 9.24], [-11.35, 11.48, 9.24], [-12.93, 10.1, 11.14], [-10.09, 15.48, 11.15], [-11.35, 11.36, 11.25], [-8.52, 14.22, 11.25], [-9.78, 12.64, 11.36], [-6.95, 12.94, 11.36], [-11.3, 14.24, 13.27], [-8.5, 11.33, 13.29], [-8.49, 14.49, 13.27], [-11.41, 11.07, 13.26], [-7.04, 12.84, 14.96], [-9.94, 12.78, 14.8], [-8.53, 14.18, 15.29], [-11.34, 11.38, 15.29], [-9.97, 15.59, 15.45], [-12.77, 9.92, 15.6], [-11.92, 8.07, 17.59], [-13.72, 11.9, 17.57], [-8.65, 13.62, 17.09], [-11.26, 11.91, 17.09], [-1.44, 7.11, 7.23], [-4.28, 7.11, 7.23], [-2.87, 8.52, 7.3], [-5.7, 5.71, 7.3], [-4.28, 9.96, 7.34], [-1.44, 9.95, 7.33], [-0.04, 8.54, 9.12], [-2.88, 11.36, 9.12], [-2.84, 8.41, 9.24], [-5.68, 5.8, 9.24], [-1.58, 10.1, 11.14], [-4.42, 9.79, 11.15], [-5.68, 5.68, 11.25], [-2.84, 8.53, 11.25], [-4.11, 6.95, 11.36], [-1.27, 7.26, 11.36], [-5.61, 8.57, 13.3], [-2.79, 5.68, 13.24], [-2.78, 8.82, 13.26], [-5.66, 5.43, 13.27], [-1.4, 7.12, 14.97], [-4.18, 7.12, 14.88], [-2.78, 8.56, 15.3], [-5.6, 5.75, 15.3], [-4.27, 9.93, 15.43], [-1.35, 9.99, 15.55], [0.06, 8.4, 17.34], [-7.95, 6.13, 17.57], [-2.82, 8.17, 17.14], [-5.51, 6.28, 17.12], [-7.12, 7.11, 7.23], [-9.96, 7.11, 7.23], [-8.54, 8.52, 7.3], [-5.7, 11.39, 7.3], [-9.95, 9.96, 7.34], [-7.12, 9.95, 7.33], [-5.72, 8.54, 9.12], [-8.55, 11.36, 9.12], [-8.52, 8.41, 9.24], [-5.68, 11.48, 9.24], [-7.25, 10.1, 11.14], [-10.09, 9.79, 11.15], [-5.68, 11.36, 11.25], [-8.52, 8.53, 11.25], [-9.78, 6.95, 11.36], [-6.95, 7.26, 11.36], [-11.32, 8.5, 13.27], [-8.48, 5.73, 13.25], [-8.68, 8.6, 13.26], [-5.51, 11.29, 13.26], [-7.1, 7.07, 14.96], [-9.92, 7.11, 15.44], [-8.47, 8.54, 15.31], [-5.69, 11.36, 15.31], [-9.88, 9.99, 15.43], [-7.07, 9.94, 14.93], [-5.34, 8.84, 17.6], [-8.83, 11.06, 17.58], [-8.01, 8.58, 17.13], [-6.18, 11.31, 17.13], [-12.8, 12.79, 7.23], [1.39, 1.43, 7.23], [2.81, 2.83, 7.3], [-0.03, 0.02, 7.3], [1.4, 4.27, 7.34], [4.23, 4.27, 7.33], [-11.39, 14.22, 9.12], [2.8, 5.68, 9.12], [-14.19, 14.09, 9.24], [-0.0, 0.11, 9.24], [4.1, 4.42, 11.14], [1.26, 4.11, 11.15], [-11.35, 17.05, 11.25], [2.84, 2.85, 11.25], [-15.46, 12.64, 11.36], [-12.62, 12.94, 11.36], [0.04, 2.81, 13.25], [-14.15, 11.39, 13.23], [2.66, 2.94, 13.27], [-16.82, 11.31, 13.26], [-12.82, 12.73, 14.95], [1.44, 1.45, 15.5], [-14.12, 14.24, 15.3], [-11.35, 17.04, 15.29], [1.47, 4.29, 15.47], [-12.74, 15.64, 14.9], [-11.04, 14.56, 17.64], [2.65, 5.42, 17.62], [-13.58, 14.33, 17.11], [5.19, 5.7, 17.11], [-1.44, 1.43, 7.23], [1.39, 7.11, 7.23], [-2.87, 2.83, 7.3], [-0.03, 5.71, 7.3], [-4.28, 4.27, 7.34], [-1.44, 4.27, 7.33], [-0.04, 2.86, 9.12], [-2.88, 5.68, 9.12], [-2.84, 2.73, 9.24], [-0.0, 5.8, 9.24], [-1.58, 4.42, 11.14], [-4.42, 4.11, 11.15], [-0.0, 5.68, 11.25], [-2.84, 2.85, 11.25], [1.57, 6.95, 11.36], [-1.27, 1.57, 11.36], [0.02, 8.53, 13.24], [2.84, 5.66, 13.28], [-2.89, 3.08, 13.27], [-0.04, 5.39, 13.27], [-1.37, 1.46, 14.92], [1.37, 7.09, 14.93], [-2.86, 2.77, 15.29], [-0.01, 5.65, 15.3], [-4.23, 4.27, 15.52], [-1.43, 4.2, 15.5], [-0.37, 2.52, 17.41], [-2.82, 5.73, 17.39], [-2.92, 2.26, 17.11], [-0.11, 5.99, 17.15], [-4.44, 8.67, 33.1], [-2.25, 9.32, 31.82], [-3.84, 10.92, 30.58], [-4.52, 8.75, 27.92], [-2.32, 9.39, 26.66], [-3.9, 10.98, 25.4], [-4.57, 8.85, 22.96], [-2.38, 9.47, 21.6], [-4.02, 10.97, 20.23], [-7.27, 5.83, 33.1], [-5.09, 6.48, 31.82], [-6.68, 8.07, 30.58], [-7.36, 5.91, 27.92], [-5.16, 6.55, 26.66], [-6.74, 8.14, 25.4], [-7.43, 5.97, 22.92], [-5.21, 6.62, 21.65], [-6.82, 8.16, 20.42], [-8.22, 9.62, 33.1], [-6.03, 10.27, 31.82], [-7.62, 11.86, 30.58], [-8.3, 9.7, 27.92], [-6.1, 10.34, 26.66], [-7.69, 11.93, 25.4], [-8.36, 9.81, 22.98], [-6.16, 10.4, 21.65], [-7.67, 12.05, 20.43], [-9.17, 13.41, 33.1], [-6.98, 14.06, 31.82], [-14.25, 9.97, 30.58], [-9.25, 13.49, 27.92], [-12.72, 8.45, 26.66], [-14.31, 10.03, 25.4], [-9.32, 13.61, 22.95], [-12.73, 8.56, 21.58], [-14.36, 10.04, 20.17], [-5.38, 12.46, 33.1], [-8.87, 7.43, 31.82], [-10.46, 9.02, 30.58], [-5.46, 12.54, 27.92], [-8.94, 7.5, 26.66], [-10.53, 9.09, 25.4], [-5.48, 12.66, 22.92], [-9.0, 7.55, 21.6], [-10.44, 9.23, 20.24], [-12.0, 10.56, 33.1], [-9.82, 11.22, 31.82], [-11.41, 12.81, 30.58], [-12.09, 10.65, 27.92], [-9.89, 11.29, 26.66], [-11.47, 12.88, 25.4], [-12.16, 10.71, 22.9], [-9.91, 11.4, 21.63], [-11.55, 12.92, 20.39], [-12.95, 14.35, 33.1], [-10.76, 15.0, 31.82], [4.67, 5.23, 30.58], [-13.03, 14.44, 27.92], [-10.83, 15.08, 26.66], [4.61, 5.3, 25.4], [-13.14, 14.52, 22.87], [-10.91, 15.15, 21.59], [4.55, 5.37, 20.34], [-15.79, 11.51, 33.1], [-13.6, 12.16, 31.82], [1.84, 2.39, 30.58], [-15.87, 11.6, 27.92], [-13.67, 12.24, 26.66], [1.77, 2.46, 25.4], [-15.91, 11.69, 22.85], [-13.76, 12.29, 21.52], [1.67, 2.53, 20.1], [0.29, 3.93, 33.1], [2.48, 4.58, 31.82], [0.89, 6.18, 30.58], [0.21, 4.02, 27.92], [2.41, 4.66, 26.66], [0.83, 6.24, 25.4], [0.18, 4.1, 22.85], [2.35, 4.76, 21.56], [0.79, 6.41, 20.33], [-0.65, 7.72, 33.1], [1.54, 8.37, 31.82], [-5.73, 4.28, 30.58], [-0.73, 7.81, 27.92], [-4.21, 2.76, 26.66], [-5.8, 4.35, 25.4], [-0.77, 7.91, 22.9], [-4.24, 2.89, 21.56], [-5.89, 4.45, 20.22], [3.13, 6.77, 33.1], [-0.36, 1.74, 31.82], [-1.95, 3.34, 30.58], [3.05, 6.86, 27.92], [-0.43, 1.82, 26.66], [-2.01, 3.4, 25.4], [3.03, 7.0, 22.86], [-0.47, 1.93, 21.5], [-2.06, 3.62, 20.19], [-3.49, 4.88, 33.1], [-1.3, 5.53, 31.82], [-2.89, 7.13, 30.58], [-3.57, 4.97, 27.92], [-1.37, 5.6, 26.66], [-2.96, 7.19, 25.4], [-3.62, 5.05, 22.9], [-1.41, 5.71, 21.59], [-3.06, 7.27, 20.38]], "largest_force_eV_per_A": 0.02}, "run_times": ["structure search with the learned potential PET-MAD and D3 (258 atoms): 769 s on 16 vCPUs (AMD EPYC).", "r²SCAN+rVV10 relaxation of a slab in our DFT code, 2 runs (108 to 258 atoms): 242 to 2,527 s each on 16 vCPUs (Intel Xeon).", "r²SCAN+rVV10 single point of a slab in our DFT code (258 atoms): 661 s on 60 vCPUs (Intel Xeon).", "r²SCAN+rVV10 relaxation of a slab in our DFT code, 2 runs (150 atoms): 1,540 to 3,084 s each on 16 vCPUs (Intel Xeon).", "r²SCAN+rVV10 single point of a slab in our DFT code, 2 runs (150 atoms): 747 to 833 s each on 16 vCPUs (Intel Xeon).", "r²SCAN+rVV10 single point of a slab in our DFT code (108 atoms): 221 s on 16 vCPUs (Intel Xeon).", "r²SCAN+rVV10 relaxation of a slab in our DFT code (258 atoms): 5,977 s on 60 vCPUs (Intel Xeon).", "r²SCAN+rVV10 single point of a slab in our DFT code (258 atoms): 3,848 s on 60 vCPUs (Intel Xeon).", "a step, with no result as it stopped with an error, 2 runs: 654 to 1,847 s each on 16 vCPUs (Intel Xeon)."]}